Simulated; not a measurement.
{"formula": "Sc3Ru2Ir", "space_group": "P-3m1", "property": "Mössbauer parameters", "of": {"nucleus": "193Ir"}, "method": {"name": "r²SCAN", "program": "our DFT code", "known_error": "In our tests its isomer shifts missed 7 measured ones by 0.12 mm/s on average, of a range of 2.5, but none was in an alloy."}, "notes": ["The parameters are for atoms at rest. They are calculated with harder PAW data than usual. Velocities are for the γ ray of 73 keV. The splitting has the sign of eQVzz, for the ground level's tabulated quadrupole moment Q of +751 mb (Stone, IAEA, INDC(NDS)-0833, 2021).", "The isomer shift is against Ir metal, from the density at the nucleus by a straight line that is fitted to the measured shifts of 7 sites. So few sites make the known error itself unsure, and five of them are complex ions, which we calculated in salts of our own choice. We have compared this nucleus's splitting with measurement in only one oxide, where they agreed.", "Spin–orbit coupling is left out, which can move the gradients at and beside Ir. In our tests it moved some heavy elements' by next to nothing, and Bi's in Bi₂Se₃ by over half.", "In our repeats, our DFT code's and VASP's largest splittings of this nucleus differed by over a quarter in 8 of 34 crystals."], "caution": "The crystal's structure or ground state is in some doubt; see the notes after the results.", "values": {"sites": {"Ir": {"isomer_shift_mm_per_s": 1.38}}}, "structure": {"cell": {"a": 4.522, "c": 11.068}, "sites": [["Sc", "2c", 0, 0, 0.2479], ["Sc", "2d", "1/3", "2/3", 0.0816], ["Sc", "2d", "1/3", "2/3", 0.5837], ["Ru", "1a", 0, 0, 0], ["Ru", "1b", 0, 0, 0.5], ["Ru", "2d", "1/3", "2/3", 0.8322], ["Ir", "2d", "1/3", "2/3", 0.3339]], "relaxed_in": "r²SCAN", "starting_structure": "a guess, made by putting other elements into another crystal's structure, and relaxing or resizing it with learned potentials"}, "ground_state": {"method": "r²SCAN", "program": "our DFT code", "energy_above_hull_meV_per_atom": 0, "magnetic_order": "none"}, "notes_on_the_results": {"notes": ["At Ir the calculation gives a quadrupole splitting of −0.03 mm/s, from Vzz = −0.178 along c (towards a neighbouring Sc) and η = 0 (a coarser mesh of k-points changes it by 0.04 mm/s), with Vzz in 10²¹ V/m². The mesh changes the quadrupole splitting by more than its size, so it isn't given as a value.", "By Löwdin's projections, Ir's d orbitals hold 8.15 electrons, and dxy + dx²−y² − (dxz + dyz)/2 − dz² is 0.00, with z along the axis of Vzz. These counts move charge from anions to cations, so they compare only between sites with like neighbours, and to about 0.03 electron. A positive imbalance makes Vzz more positive, but uneven p orbitals, which aren't counted, often outweigh it.", "The remaining notes are on the crystal's structure and ground state.", "Learned potentials relaxed some other structures of this formula and put them higher, and DFT didn't calculate them, so one may still be lower."]}, "run_times": {"this_property": ["Our DFT code, r²SCAN single point with electric field gradients (12 atoms, 1,125 k-points, 800 eV cutoff): 39 s on 16 vCPUs (AMD EPYC).", "Our DFT code, r²SCAN single point with electric field gradients (12 atoms, 605 k-points, 800 eV cutoff): 70 s on 4 vCPUs (AMD EPYC).", "Our DFT code, r²SCAN single point (12 atoms, 605 k-points): 35 s on 4 vCPUs (AMD EPYC).", "Together these used 17 vCPU-minutes."]}}